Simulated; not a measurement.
{"formula": "UO2", "space_group": "Fm-3m", "property": "a first look at the mean thermal expansion and, from orthorhombic up, each axis's", "method": {"name": "quasi-harmonic phonons in a learned potential, starting from the crystal as relaxed in r²SCAN+U (U = 1 eV on uranium)", "program": "the learned potential PET-OMat", "settings": {"potential": "PET-OMat"}, "run_in": "PET-OMat", "by_quantity": ["bulk modulus: PET-OMat, Reuss's bound at 300 K, on a structure that the potential relaxed and DFT didn't", "Grüneisen parameter, linear thermal expansion: PET-OMat, quasi-harmonic to first order, on a structure that the potential relaxed and DFT didn't, at 300 K", "heat capacity: PET-OMat, quasi-harmonic to first order, at constant pressure, on a structure that the potential relaxed and DFT didn't, at 300 K", "mean linear thermal expansion: PET-OMat, quasi-harmonic to first order, on a structure that the potential relaxed and DFT didn't"], "in_general": "The potential, not DFT, relaxes the crystal, whose phonons are calculated with it pulled and pushed. Grüneisen's relation gives the expansion, at the volume of 0 K. A potential's phonons can change erratically with strain. Which axis expands most is often wrong. The potential gives the forces and stresses. Our own scripts relax the crystal and take its compliance and force constants by finite differences, phonopy interpolates those, and the scripts sum over the modes.", "caveats": ["This first-order formula was chosen here over the full quasi-harmonic one because it matched measured expansions better, and this crystal may have been among those compared."]}, "notes": ["Thermal expansion, quasi-harmonic to first order, in the learned potential PET-OMat, which learned PBE. The potential itself relaxed the crystal, to 13.27 Å³ per atom, and every value here is for that structure, which DFT didn't relax. The phonons are on a dense mesh, with the crystal pulled and pushed a little. It leaves out electrons, spins, defects, melting and other changes of phase, and any anharmonicity beyond the modes' shift with strain. PET-OMat takes no spins as input, and learned mostly from parallel ones."], "values": {"mean_linear_thermal_expansion_at_300_K_by_a_learned_potential_in_10⁻⁶/K": 9.1, "mean_linear_thermal_expansion_from_300_to_1000_K_by_a_learned_potential_in_10⁻⁶/K": 10.1, "mean_Grüneisen_parameter_at_300_K_by_a_learned_potential": 1.91, "thermal_pressure_coefficient_at_300_K_by_a_learned_potential_in_MPa/K": 5.06, "Reuss_bulk_modulus_at_300_K_by_a_learned_potential_in_GPa": "177.9 (and 192.0 at 0 K without vibrations)", "heat_capacity_at_constant_pressure_at_300_K_by_a_learned_potential_in_J/(K·mol_of_atoms)": 21.6, "thermal_expansion_along_a_at_300_K_by_a_learned_potential_in_10⁻⁶/K": 9.1, "thermal_expansion_along_b_at_300_K_by_a_learned_potential_in_10⁻⁶/K": 9.1, "thermal_expansion_along_c_at_300_K_by_a_learned_potential_in_10⁻⁶/K": 9.1}, "structure": {"cell": {"a": 5.486}, "sites": [["U", "4a", 0, 0, 0], ["O", "8c", 0.25, 0.25, 0.25]], "relaxed_in": "r²SCAN+U (U = 1 eV on uranium)", "starting_structure": "a measured one from the Crystallography Open Database"}, "notes_on_the_results": {"notes": ["At 300 K the mean linear coefficient is 9.1 × 10⁻⁶/K. The mean coefficient is 4.4 at 100 K, 7.8 at 200 K, 9.7 at 400 K, 10.0 at 500 K, 10.3 at 700 K, 10.4 at 1000 K and 10.5 at 1300 K, and averages 10.1 from 300 to 1000 K. The modes and the stiffness are kept as at 0 K, so a real crystal's coefficient usually rises further when hot.", "At 300 K the coefficient is the mean Grüneisen parameter, 1.91, times the heat capacity, 2.65 J/(K cm³), over three times the bulk modulus, 184.5 GPa by Reuss's bound, all at the volume that zero-point motion gives at 0 K. The first two multiply to the thermal pressure coefficient, by which the pressure rises at fixed volume: 5.06 MPa/K.", "The lowest third of the modes, at 111 cm⁻¹ on average and with 97% of their kinetic energy on U, have a Grüneisen parameter of 1.62, and add 2.9 × 10⁻⁶/K to the mean coefficient. For the middle third (283 cm⁻¹, 98% on O) those are 2.76 and 4.4, and for the highest (411 cm⁻¹, 100% on O) 1.30 and 1.8.", "Zero-point motion changes the static crystal's volume by +0.57%, and warming to 300 K by a further +0.50%. That takes the bulk modulus from the static crystal's 192.0 GPa to 177.9. The heat capacity at 300 K is 21.3 J/(K·mol of atoms) at constant volume, and 21.6 at constant pressure."]}, "run_times": {"this_calculation": ["The learned potential PET-OMat, relaxation (3 atoms): 8 s on 4 vCPUs (AMD EPYC).", "The learned potential PET-OMat, relaxation, and quasi-harmonic phonons in supercells (3-atom unit cell): 26 s on 4 vCPUs (AMD EPYC).", "Together these used 2.3 vCPU-minutes."]}}